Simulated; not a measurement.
{"property": "core-level binding energies and their shifts (XPS)", "surface": "bare Pd(111)", "species": "SiHMe3 (trimethylsilane), after a reaction on the surface. It is split into C3H9Si (bonded to the surface's Pd) and H (bonded to the surface's Pd). Within the adsorbate 1 Si–H bond opened.", "structure_from": "r²SCAN+rVV10 in our DFT code relaxed it, after a search with a learned potential. That search was for the whole adsorbate and met this product on the way, so other products may lie lower, and the barrier to it wasn't calculated. In that functional it lies at -2.23 eV from the clean slab and the free adsorbate.", "series": ["Core levels of the products of the adsorption of trimethylsilyl compounds, Me3SiX, on bare Pd(111), changing the group X", "Core levels of the products of the adsorption of the methylsilanes on bare Pd(111), changing the number of methyl groups", "Core levels of the products of the adsorption of SiHMe3 on the close-packed faces of bare metals, changing the metal"], "slab": "The slab was cut from the bulk crystal, with 4 atomic layers. The lowest 2 are held at the bulk's places. Here its cell has 64 Pd, Si, 10 H and 3 C in all, on 1.05 nm², which makes 0.95 of the added species per nm².", "definition": "A binding energy is the energy that takes one electron out of that atom's core shell, with the other electrons relaxed and the nuclei held, as in the main line of an X-ray photoelectron spectrum (XPS). It counts from the Fermi level. For a shift from a gas, the clean face's work function is added. A shift is this line less the other, so that a positive one is a higher binding energy. Its initial-state part is the change in the depth of the shell's Kohn–Sham level without a hole, and its final-state part is the rest, which is negative where the hole is better screened. Satellites, multiplets and vibrations are left out.", "method": "Plane-wave PAW DFT in VASP 6.6.1, in r²SCAN, RPBE and PBEsol, all on that one structure, with a cutoff of 450 eV, real-space projectors, Gaussian smearing of 0.15 eV, a shifted 3×3 mesh, and the Coulomb kernel cut off across the vacuum. The PAW files are Pd, Si_GW, H and C. Each energy is the difference of two self-consistent total energies, with and without the hole (ΔSCF). The hole is spherical and has no spin, and the rest of the core is frozen. The runs have no spin. The electron goes to the Fermi level. Our own classical correction, for a charge and its mirror image with the calculated dipole, takes out the repulsion of the hole's periodic images. Charges are Bader's, from critic2, and count the hole's own. They're only a rough guide to a shift, since a hole makes its atom's basin swell, and the border between two atoms of one element moves easily. So a species' gain of Bader electrons overstates what the hole draws from the slab, most of all where its atom is bonded to the surface. A bond here is a distance within about 0.4 Å of the sum of two covalent radii. For H that is 0.3 Å, so a line's fragment may be named without an H that bridges to the surface.", "scale": "The calculation gives only differences, so each functional is made to match one measured line of each element, which no shift depends on: Si 2p3/2 at 107.1 eV in SiH4 gas (our estimate from the 107.3 eV that Ozaki et al., 2016 give for Si 2p, which we take for the doublet's centre); C 1s at 290.84 eV in CH4 gas (as given by Wang and Chong, 2025); Pd 3d5/2 at 335.08 eV from the Fermi level in palladium (as given by NIST Technical Note 1289).", "known_errors": "Our lab check was on faces of metals, clean and with atoms or small molecules. r²SCAN missed 19 measured shifts of the substrate's own top atoms by 0.07 eV on average, or 20% of their mean size (RPBE by 0.06 eV and PBEsol by 0.06 eV), and by 0.1 at most, and had the right sign in 15 of the 15 of 0.2 eV or more. It missed 34 binding energies by 0.20 eV on average, or 0.05% (RPBE by 0.26 eV and PBEsol by 0.27 eV), and by 0.7 at most. In a change of those from one species or surface to another it missed by 0.29 eV, or 23% of the changes' mean size. That met our own marks. It had no case like this one, with such a species on this sort of substrate, so these values' errors may be larger. On the molecules by which we chose the PAW files, r²SCAN's shifts differed on average from those of all-electron PySCF, whose whole core relaxes, by 0.18 eV for Si (7%; 6 molecules; 0.11 eV in the final-state part alone), 0.05 eV for C (1%; 10 molecules; 0.03 eV in the final-state part alone) and 0.12 eV for Pd (in a shift of only 0.0; 2 molecules; 0.01 eV in the final-state part alone). In tests on Al, Cu or Ru, a line moved by 0.02 eV on average and 0.07 at most with the holes twice as far apart, at the same coverage (6 holes, in PBEsol); by 0.01 eV on average and 0.02 at most with a finer k-mesh (6 holes, in PBEsol); by 0.04 eV on average and 0.14 at most with a cutoff of 600 eV and exact projectors (6 holes, in r²SCAN). At the top of a tall species the holes' distance moved one by 0.11 eV. No thicker slab of a metal was tested. No shift of a surface species from a free molecule was checked against measurements, and such a one also has the error of the face's vacuum level. The lines are for this coverage, and include the field of the species in the other cells. In three PBEsol tests outside metals, a quarter of the coverage moved a line by 0.14 to 0.37 eV, or 14 to 27% of the species' change to the vacuum level. A line also depends on its structure: bonds 0.02 Å shorter moved one molecule's Hf 4f by 0.22 eV.", "substrate": {"about": "Its own lines are of a hole in a supercell of 64 atoms of the bulk crystal, at the slab's calculated lattice. The scales' crystals have lattices of their own, so even a pure metal's line can differ a little from the one that sets its scale.", "binding_energy_eV": {"Pd 3d5/2": {"r²SCAN": 335.09, "RPBE": 335.09, "PBEsol": 335.09}}, "clean_face's_work_function_eV": {"r²SCAN": 5.28, "RPBE": 5.08, "PBEsol": 5.4}, "work_function_with_the_species_in_r²SCAN_eV": 4.74}, "lines": [{"line": "Si 2p3/2", "atom": "Si1", "which_is": "Si in C3H9Si, bonded to 3 C, and to Pd of the surface", "atoms_like_it_with_itself": 1, "bond_lengths_ang": {"C": [1.88, 1.88, 1.88], "surface Pd": [2.31]}, "height_over_the_clean_face's_outermost_heavy_atom_ang": 2.4, "binding_energy_eV": {"r²SCAN": 99.14, "RPBE": 99.2, "PBEsol": 99.18}, "shifts": [{"from": "free SiHMe3's Si bonded to H and 3 C", "eV": {"r²SCAN": -1.55, "RPBE": -1.65, "PBEsol": -1.41}, "initial-state_part_in_r²SCAN_eV": 1.23, "final-state_part_in_r²SCAN_eV": -2.78}], "in_r²SCAN": {"bader_charge_without_and_with_the_hole_e": [2.55, 1.46], "species'_gain_of_bader_electrons_with_the_hole": 1.03, "correction_for_the_hole's_images_already_included_eV": -0.03}}, {"line": "C 1s", "atom": "C2", "which_is": "C in C3H9Si, bonded to 3 H and Si", "atoms_like_it_with_itself": 3, "bond_lengths_ang": {"H": [1.09, 1.1, 1.1], "Si": [1.88]}, "height_over_the_clean_face's_outermost_heavy_atom_ang": 3.0, "binding_energy_eV": {"r²SCAN": 283.17, "RPBE": 283.23, "PBEsol": 283.13}, "shifts": [{"from": "free SiHMe3's C bonded to 3 H and Si", "eV": {"r²SCAN": -1.47, "RPBE": -1.6, "PBEsol": -1.46}, "initial-state_part_in_r²SCAN_eV": 0.82, "final-state_part_in_r²SCAN_eV": -2.29}], "in_r²SCAN": {"bader_charge_without_and_with_the_hole_e": [-0.78, -1.41], "species'_gain_of_bader_electrons_with_the_hole": 0.46, "correction_for_the_hole's_images_already_included_eV": -0.08}}, {"line": "Pd 3d5/2", "atom": "Pd3", "which_is": "surface Pd bonded to 9 Pd, and to Si of the species", "atoms_like_it_with_itself": 1, "bond_lengths_ang": {"Pd": "2.74 to 2.80", "species Si": [2.31]}, "height_over_the_clean_face's_outermost_heavy_atom_ang": 0.1, "binding_energy_eV": {"r²SCAN": 335.94, "RPBE": 335.83, "PBEsol": 335.76}, "shifts": [{"from": "the substrate's own line", "eV": {"r²SCAN": 0.85, "RPBE": 0.75, "PBEsol": 0.68}, "initial-state_part_in_r²SCAN_eV": 0.24, "final-state_part_in_r²SCAN_eV": 0.61}], "in_r²SCAN": {"bader_charge_without_and_with_the_hole_e": [-0.46, -0.21], "correction_for_the_hole's_images_already_included_eV": 0.0}}, {"line": "Pd 3d5/2", "atom": "Pd4", "which_is": "surface Pd bonded to H and 9 Pd", "atoms_like_it_with_itself": 3, "bond_lengths_ang": {"H": [1.79], "Pd": "2.73 to 2.81"}, "height_over_the_clean_face's_outermost_heavy_atom_ang": 0.0, "binding_energy_eV": {"r²SCAN": 335.08, "RPBE": 335.05, "PBEsol": 335.03}, "shifts": [{"from": "the substrate's own line", "eV": {"r²SCAN": 0.0, "RPBE": -0.03, "PBEsol": -0.06}, "initial-state_part_in_r²SCAN_eV": -0.29, "final-state_part_in_r²SCAN_eV": 0.29}], "in_r²SCAN": {"bader_charge_without_and_with_the_hole_e": [0.0, 0.19], "correction_for_the_hole's_images_already_included_eV": 0.0}}], "agreement_of_the_functionals": {"shifts_whose_sign_they_agree_on": 3, "shifts_whose_sign_they_disagree_on": 0, "other_shifts_within_0.1_eV_of_zero_in_one_or_more": 1, "their_mean_span": "0.15 eV, or 16% of the shifts' mean size"}, "clean_face's_top_atoms'_binding_energies_in_r²SCAN_eV": ["Pd bonded to 9 Pd, 0.0 Å deep: 334.83", "Pd bonded to 12 Pd, 2.2 Å deep: 335.02"], "structure": {"about": "In Å, with z along the outward normal. The atoms with lines are numbered, and the rest of the species and the slab's nearest atoms follow.", "cell_ang": [[11.004, 0.0, 0.0], [-5.502, 9.529, 0.0], [0.0, 0.0, 21.0]], "atoms": ["Si1 0.00 0.00 0.00", "C2 -1.26 1.23 0.64", "Pd3 0.04 0.03 -2.31", "Pd4 0.01 4.82 -2.33", "C 1.69 0.46 0.67", "H 2.47 -0.22 0.31", "H 1.68 0.40 1.76", "H 1.98 1.48 0.39", "C -0.45 -1.71 0.63", "H 0.30 -2.46 0.35", "H -1.43 -2.05 0.25", "H -0.52 -1.68 1.72", "H -2.28 0.97 0.34", "H -1.23 1.25 1.74", "H -1.06 2.25 0.29", "H 1.41 4.02 -1.55", "Pd -1.33 -2.34 -2.37", "Pd -1.35 2.41 -2.36", "Pd 2.80 0.04 -2.36", "Pd -1.34 7.19 -2.36", "Pd -2.71 4.81 -2.37", "Pd 1.42 2.39 -2.33", "Pd -2.71 0.04 -2.36", "Pd 1.42 -2.35 -2.36", "Pd 1.42 7.20 -2.37", "Pd -1.33 5.60 -4.62", "Pd 0.04 3.22 -4.61", "Pd 1.41 5.60 -4.61", "Pd 1.41 0.84 -4.61", "Pd 0.04 -1.55 -4.62", "Pd -1.34 0.84 -4.62", "Pd 2.82 4.81 -2.33", "Pd 5.55 4.80 -2.37", "Pd -4.09 2.42 -2.37"]}, "run_times": ["the ground state of a slab in VASP, in PBEsol and then RPBE and then r²SCAN (78 atoms): 2,143 s on 16 vCPUs (Intel Xeon).", "a core hole of a slab in VASP, in PBEsol and then RPBE and then r²SCAN, 4 runs (78 atoms): 1,395 to 2,135 s each on 16 vCPUs (AMD EPYC, Intel Xeon)."]}